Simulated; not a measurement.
{"formula": "K3AlSb2", "space_group": "Ibam", "property": "band gap", "method": {"name": "HSE06, without phonons or spin–orbit coupling, but for the values that name the coupling", "program": "dft", "known_error": "In our tests on 150 semiconductors to which it gave 1 to 4 eV, HSE06 missed the measured gap by 0.3 eV on average, and was up to about 1 eV too narrow in ionic ones."}, "notes": ["The change that spin–orbit coupling makes to the gap is from HSE06 made self-consistent with it.", "Coordinates of k are in the reciprocal axes of the conventional cell."], "structure": {"cell": {"a": 8.394, "b": 14.85, "c": 7.105}, "sites": [["K", "4a", 0, 0, 0.25], ["K", "8j", 0.1977, 0.3234, 0], ["Al", "4b", 0.5, 0, 0.25], ["Sb", "8j", 0.1857, 0.5941, 0]], "relaxed_in": "r²SCAN+rVV10", "starting_structure": "a calculated one, made by putting other elements into a structure from the Materials Project or the Crystallography Open Database and relaxing it with the learned potential PET-OMat"}, "values": {"band_gap_eV": 1.55, "gap_type": "indirect", "valence_top_at": "zone-boundary point k = (0, 1, 0)", "conduction_bottom_at": "Γ", "least_direct_gap_eV": 1.6, "least_direct_gap_at": "Γ", "band_gap_with_spin_orbit_eV": 1.54, "gap_type_with_spin_orbit": "direct, or nearly so", "least_direct_gap_with_spin_orbit_eV": 1.54}, "ground_state": {"method": "r²SCAN+rVV10", "program": "dft", "energy_above_hull_meV_per_atom": 0, "band_gap_eV": 1.24, "band_gap_with_spin_orbit_eV": 1.24, "magnetic_order": "none"}, "run_times": {"this_property": ["HSE06 single point with band energies (12 atoms, 32 k-points, bands at 6 k-points): 16 s on 16 vCPUs (AMD EPYC).", "HSE06 single point (12 atoms, 12 k-points): 22 s on 16 vCPUs (Intel Xeon).", "HSE06+SOC single point (12 atoms, 12 k-points): 2.1 min on 16 vCPUs (Intel Xeon).", "Together these used 44 vCPU-minutes."]}}